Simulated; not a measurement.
{"film": "amorphous InGaZnO₄ of low density (5.53 g/cm³)", "defect": "an oxygen vacancy", "method": "Plane-wave PAW DFT in VASP 6.6.1, with the potentials In_d, Ga_d_GW, Zn, O and H, at 450 eV, in a periodic amorphous cell of about 72 metal atoms, made self-consistent at the one k-point (¼, ¼, ¼). Each run begins with a rough one in PBEsol, which in a charged cell gives a BRMIX warning, as it starts from neutral atoms. Every run is a single point at a structure that r²SCAN relaxed in our DFT code, in a cell that a learned potential had quenched. A defect's structure is a minimum from a search about one site. It needn't be the lowest there, nor its charge the stable one. The cell has one defect for about 100 O, and a uniform background cancels any charge. Its O are matched to the perfect film's by the least movement, which also names any vacant site, and a distance from the defect is from the nearest of that site and its H. r²SCAN and LAK are meta-GGAs, and HSE06 is a screened hybrid. A shift is a core electron's binding energy, as XPS sees it, less its element's mean in the perfect cell. An initial-state shift has no hole, and is that of the depth of r²SCAN's 1s level, for the metals too. A shift with the hole comes from the cost in total energy of taking an electron from one atom's O 1s, In 3d, Ga 2p or Zn 2p shell and out of the cell, while the valence electrons relax, without spin, and the atoms and the other core electrons are held. That cost less the 1s level's depth is set against its mean over eight O, or two atoms of that metal, drawn at random from the perfect cell, and the difference is added to the initial-state shift. A defect's cell is aligned with the perfect one on the levels of the half of the atoms that lie furthest from the defect. The atoms described are any hydroxyl's O, the nearest metal to any H on metal and, where electrons are trapped, the nearby metal or pair of metals whose spheres gain most s electrons in r²SCAN. Beside an H, those must also match the metals that hold the electrons in our DFT code. If that leaves no O or no metal, the most changed one is added, which is that within 4 Å whose 1s level the defect moves most, up or down. In, Ga and Zn count as bonded to O within 2.65, 2.35 and 2.5 Å, and to H within 2.45, 2.2 and 2.25, and H to O within 1.3.", "film's_making": "The film is modelled by 8 cubic, periodic and stoichiometric cells of 168 atoms, with no surface and no hydrogen of their own. A learned potential cooled each from a melt, at 10 K/ps from 1,900 to 700 K, in a swollen box that it then released, which left it less dense, with wider voids. r²SCAN relaxed the cells to zero pressure, though a cube keeps a shear stress of about 1 GPa, and aged them: it put a vacancy (neutral, and +2) or a proton at each O, or a hydride beside each metal atom, relaxed, undid that and relaxed again, and kept any form that was over 0.04 eV lower with no O–O or metal–metal bond. A wider search can still find lower ones. A sputtered or ALD film isn't made so, and its structure may differ.", "known_errors": "An initial-state shift can have the wrong sign beside a defect: in our first 450 or so defects, r²SCAN's hole added 0.4 to 1.0 eV at a hydroxyl, and took 0.3 to 1.0 eV from a metal with trapped electrons, 0.2 ± 0.1 from a hydride's metal and 0.1 ± 0.2 from an O beside a vacancy. Beside a charged defect that was alone, with no free carriers, the shifts would be roughly 0.2 eV higher for each positive charge and lower for each negative one, which can be 100% of them, and that isn't added. The few drawn atoms leave the zero of the shifts with a hole unsure by about 0.04 eV, or 8% of a shift of 0.5 eV. In five defects' cells, a cutoff of 600 eV or four k-points moved r²SCAN's shifts by at most 0.01 eV, or 2% of their mean size. Between gases, such shifts were within about 5% of those of PySCF with all electrons, though each metal had only two or three gases. No larger cell was tried, and no second code has repeated a film.", "lab_check": "Against hydroxyls' measured O 1s shifts in eight crystalline hydroxides and oxyhydroxides, r²SCAN's were 14% (0.16 eV) off on average, mostly too small, which passes our bar of 25%. LAK's and HSE06's were 12% off. In amorphous InGaZnO₄, ZnGa₂O₄ and ZnAl₂O₄, seven separations of O 1s from a metal's line, less the same in that metal's own oxide, were 92% (0.23 eV) off in r²SCAN, which misses that bar, though the sources themselves scatter by 0.1 to 0.3 eV. The shifts of metal–metal bonds in GaSe and InSe had the right sign and were 33% too small, but are too few for a test. No shift at a vacancy or a hydride was checked.", "series": "XPS shifts: oxygen vacancies in amorphous InGaZnO₄ of low density (5.53 g/cm³)", "cell": {"name": "cell 7, site 147", "atoms_with_no_defect": "In24 Ga24 Zn24 O96", "side_Å": 13.14, "film's_density_g/cm³": 5.53}, "charge": "+2", "metals_about_the_vacant_site_in_the_perfect_film": "GaZn2", "atoms_within_4_Å_of_the_defect_or_described_below,_by_their_numbers_in_this_cell,_xyz_in_Å": "the vacant site: 0.00 0.00 0.00; O 125: -2.09 0.70 -0.46; Zn 68: -1.55 -0.88 -1.39; Ga 24: -1.56 1.21 1.23; O 121: 0.03 1.86 1.74; O 94: 1.92 1.77 -0.53; Ga 39: 0.88 2.87 0.45; O 114: 0.36 -1.82 2.43; O 100: -2.08 -0.11 2.34; Zn 64: 3.10 0.56 0.30; O 112: -0.38 -3.34 0.12; O 159: 3.19 -1.22 -0.53; O 123: -0.94 -2.14 -2.63; O 79: -0.50 3.46 -0.58; O 89: 0.70 0.14 -3.58; O 72: -3.22 -1.70 -0.66; Ga 27: 1.76 -0.93 3.18; O 118: 3.16 -0.42 2.06; Ga 44: 0.77 -3.43 1.51", "about_this_form": ["The film doesn't go back once this defect is undone, so its changes include a lasting rearrangement."], "atoms": [{"line": "O 1s of atom 112", "is": "the most changed O within 4 Å", "neighbours_(and_how_many_O_each_metal_has)": "Ga at 1.81 Å (4 O), In at 2.11 Å (6 O), In at 2.34 Å (5 O)", "from_the_defect_Å": 3.36, "in_the_perfect_film": "Ga at 1.83 Å (4 O), In at 2.14 Å (6 O), Zn at 2.15 Å (4 O), In at 2.59 Å (5 O)", "moved_from_there_Å": 0.27, "initial-state_shift_in_r²SCAN_eV": -0.11, "of_which_the_change_from_the_perfect_film_eV": -0.33, "shift_with_the_hole_eV": {"r²SCAN": -0.16, "LAK": -0.13, "HSE06": -0.17}}, {"line": "Zn 2p of atom 68", "is": "the most changed metal within 4 Å", "neighbours": "O at 1.88, 1.91 and 2.00 Å; nearest metal Zn at 3.10 Å", "from_the_defect_Å": 2.26, "in_the_perfect_film": "O at 1.87, 1.92, 2.09 and 2.15 Å; nearest metal In at 3.03 Å", "moved_from_there_Å": 0.98, "initial-state_shift_in_r²SCAN_eV": 1.22, "of_which_the_change_from_the_perfect_film_eV": 0.95, "shift_with_the_hole_eV": {"r²SCAN": 1.04, "LAK": 1.04, "HSE06": 1.08}}], "other_atoms_within_4_Å": {"columns": "the atom (and its neighbours), its distance from the defect in Å, its initial-state shift in r²SCAN, and the change in that from the perfect film, in eV", "rows": ["O 125 (InGaZn, was InGa2) 2.25 0.34 -0.13", "Ga 24 (4 O) 2.33 0.29 0.44", "O 121 (Ga2Zn) 2.55 0.06 0.07", "O 94 (GaZn2, was InGaZn2) 2.67 -0.16 -0.14", "Ga 39 (4 O) 3.04 -0.07 0.05", "O 114 (InGa2) 3.06 0.12 0.21", "O 100 (InGa2) 3.13 -0.04 0.10", "Zn 64 (4 O) 3.16 0.17 0.44", "O 159 (GaZn2) 3.45 -0.01 0.01", "O 123 (In3Zn) 3.52 0.20 0.29", "O 79 (InGa2) 3.54 0.45 0.14", "O 89 (InGaZn) 3.65 -0.29 0.25", "O 72 (In2Zn2) 3.70 0.22 -0.29", "Ga 27 (4 O) 3.75 -0.32 0.19", "O 118 (InGaZn2) 3.79 0.14 0.13", "Ga 44 (4 O) 3.82 0.13 -0.09"]}, "initial-state_shifts_in_r²SCAN_of_the_cell's_95_O": {"mean_change_from_the_perfect_film_of_the_12_within_4_Å_eV": 0.03, "greatest_eV": {"here": 1.14, "at_the_same_sites_in_the_perfect_film": 0.65}, "number_over_+0.8_eV": {"here": 3, "at_the_same_sites_in_the_perfect_film": 0}}, "rough_addition_to_the_shifts_beside_the_defect_if_it_were_alone,_with_no_background_or_free_carriers,_as_a_point_charge_in_the_film's_calculated_static_permittivity_eV": 0.46, "mean_seconds_for_one_hole_on_16_vCPUs,_with_the_last_two_starting_from_r²SCAN's_orbitals": {"the start in PBEsol": 256, "r²SCAN": 380, "LAK": 486, "HSE06": 2862}, "run_times": ["r²SCAN ground state, with core levels and field gradients, in VASP, 2 runs (167 to 168 atoms): 681 to 1,189 s each on 16 vCPUs (Intel Xeon).", "single points with a core hole in r²SCAN, then LAK, then HSE06, in VASP, 2 runs (167 atoms): 3,927 to 4,047 s each on 16 vCPUs (AMD EPYC, Intel Xeon).", "LAK ground state, with core levels and field gradients, in VASP (167 atoms): 863 s on 16 vCPUs (AMD EPYC).", "HSE06 ground state, with core levels and field gradients, in VASP (167 atoms): 3,118 s on 16 vCPUs (Intel Xeon)."]}